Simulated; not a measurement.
{"film": "amorphous MgAl₂O₄", "gas": "Ne", "method": "Plane-wave PAW DFT in VASP 6.6.1, at Γ, in fixed periodic cells with one neutral molecule or atom of the gas. The learned potential PET-MAD-S 1.6, with D3, proposed the sites and paths, and chose the optimiser's steps. Any structure here was then relaxed on r²SCAN+rVV10's own forces, with a cutoff of 400 eV and VASP's standard PAW datasets for most non-metals. Those settings also gave the vibrations, and leave multiple bonds such as N₂'s about 1% too long. Energies are single points at those structures, with more accurate datasets and a cutoff of 600 eV, in r²SCAN+rVV10, rev-vdW-DF2, PBE0-D3(BJ) and r²SCAN. The last lacks long-range dispersion, and any of them may prefer another site or path than the first's. Spin is assumed to be absent. Energies have no zero-point or thermal term, unless they say so.", "cells": "The film is modelled by 6 periodic cells, with no surface, which were chosen from 8 for a low energy and a wide gap. First the learned potential PET-MAD-S 1.6 quenched them from the melt at a median of about 60 K/ps, with springs to keep hot anions from pairing. r²SCAN, in an earlier build of our DFT code, then aged each by keeping whichever of over 100 local disturbances lowered it, and r²SCAN+rVV10 relaxed it to zero stress. This case tried 5 of them, with their atoms relaxed again in VASP.", "check_against_measurements": "This case has no verdict of its own. r²SCAN+rVV10's medians, with zero-point energy, were compared with measurements by marks that were set beforehand. Plain, melt-quenched amorphous SiO₂ passes, against silica glass. For He, Ne, H₂, O₂, Ar and N₂ the barriers to diffusion are off by 0.11 eV (14%) on average, and the permeabilities, at 200 to 1,000 °C, by a factor of 5. With Kr too, the permeabilities' activation energies are off by 0.16 eV (19%). Ar's barriers are too high, and O₂'s and N₂'s too low. SiO₂ of ordinary density that was built by bond switching is too open: its permeabilities are about 30 times too high, and their activation energies just miss their mark of 25%. A looser set of four barriers to diffusion, whose real films may differ from these cells, is off by 44%, and misses its mark of 35%. He's in amorphous ZrSiO₄ is within 1%, and water's is too low by under 10% in SiO₂ and by about a quarter in porous SiCOH, but H₂'s in hydrogenated carbon is six times too high. Against membranes that probably have pores or defects, with no mark, the activation energies of He and H₂ in SiC:H are six to eight times too high, and in the most methylated SiCOH, He's is about 20% too high and CO₂'s a third of the measured one. So a deposited film may pass a gas far more easily than these cells do.", "known_errors": "These are of the barrier to permeation in r²SCAN+rVV10, with percentages of the values' mean size. A case's cells scatter by 0.42 eV (37%) on average, as a standard deviation, so a median of five is itself rough. In cells of 22 films, nearly all of light elements, eight k-points or single points in a second code (our DFT code) each moved it by under 0.01 eV (under 1%) on average. Relaxing at the final settings moved it by 0.02 eV (1%), mostly through one cell that fell by a fifth. In the learned potential, eight copies of the cell with one molecule lowered it by 0.04 eV (3%) on average, and by up to 0.12 eV, in the 20 that converged. A harder search from another seed gave the same value, to 0.03 eV, in 24 of 28 cells, a lower one in two, a higher one in one, and no path in one. ", "film_alone": {"atoms_in_a_cell": {"Al": 30, "Mg": 15, "O": 60}, "density_g_per_cm3": 3.1, "median_gap_at_Γ_eV": {"r²SCAN+rVV10": 3.99, "rev-vdW-DF2": 3.42, "PBE0-D3(BJ)": 5.84, "r²SCAN": 4.06}}, "definitions": "A cell's path is the lowest that was found on which the gas can go on without end, in any one direction, through the periodic film. A window is a narrow place between two voids, and a top is a maximum of the energy along a path. The barrier to permeation is the highest top's energy minus the free gas's, and is negative where the whole path lies below that. The barrier to diffusion is that top's energy minus the cell's lowest site's, for a gas that has come to equilibrium among the sites. The gas has to stay whole, with no new covalent bond, though it may bind to a metal's ion, and H₂O, NH₃, HF and H₂ to any cation. Nothing here includes pinholes, cracks, grain boundaries, pores wider than a cell or transport after a reaction, any of which can carry far more in a real film. The potential searched the windows, dropping any hop in which the gas reacts, and it alone shows that a path joins up. DFT converged those of its tops that could be the highest, and their rivals, and then relaxed to both sides of the highest. A ring is a loop of the film's bonds at that top. The gas is followed in straight lines from the top to the minima on both sides, and may cross the smallest ring well before or after the top, which counts only if that ring is still whole. A larger ring is also named if one was found around the gas at the top. A top's lowest vibration is taken for the one along the path, and is left out. The gas's vibrations are harmonic, with the film held. One whose force constant is negative or under 0.05 eV/Å² is listed as soft, and is raised to that wherever it's used. The film's strain energy is that of its atoms as they stand, with the gas taken away, minus the relaxed film's. Two of the film's atoms count as bonded up to 0.33 Å beyond their covalent radii's sum, but not a metal to a metal, Si or Ge, nor two cations that only share an edge. A bond is listed as broken or made only if their distance also changes by more than 0.5 Å.", "cells_with_a_value": 5, "median_barrier_to_permeation_eV": {"r²SCAN+rVV10": 2.38, "rev-vdW-DF2": 2.51, "PBE0-D3(BJ)": 2.55, "r²SCAN": 2.53}, "methods_with_dispersion_agree_on_that": {"on_the_sign": true, "spread_eV": 0.17, "as_a_percent_of_r²SCAN+rVV10's": 7}, "median_barrier_to_diffusion_eV": {"r²SCAN+rVV10": 2.16, "rev-vdW-DF2": 2.22, "PBE0-D3(BJ)": 2.12, "r²SCAN": 2.13}, "r²SCAN+rVV10's_medians_with_the_gas's_zero-point_energy_eV": {"permeation": 2.43, "diffusion": 2.16}, "rough_permeability": {"about": "By transition-state theory at each cell's highest top alone: (kT/h) × (q_top/q_gas) × exp(−E/kT) × L²/(3V) ÷ RT. E is the barrier to permeation with no zero-point energy, L the path's repeat and V the cell's volume. q_top is the partition function of the gas's vibrations there, less the lowest, and q_gas the free ideal gas's in a unit volume, both from the bottoms of their wells. Every method takes r²SCAN+rVV10's vibrations. For a dilute gas, the flux through a film is this times the difference in pressure, divided by the thickness. It leaves out other paths and tops, tunnelling, the film's own motion and any change in the film on heating. It's therefore uncertain by a power of ten at best, and by many where the barrier is high, the film is cold or the cells differ.", "median_log10_of_mol_per_m_s_Pa": {"25 °C": {"r²SCAN+rVV10": -55.0, "rev-vdW-DF2": -57.2, "PBE0-D3(BJ)": -57.9, "r²SCAN": -57.5}, "200 °C": {"r²SCAN+rVV10": -39.9, "rev-vdW-DF2": -41.3, "PBE0-D3(BJ)": -41.7, "r²SCAN": -41.5}, "400 °C": {"r²SCAN+rVV10": -32.3, "rev-vdW-DF2": -33.2, "PBE0-D3(BJ)": -33.6, "r²SCAN": -33.4}}, "r²SCAN+rVV10's_in_each_cell": {"25 °C": [-63.1, -49.7, -59.1, -55.0, -53.2], "200 °C": [-45.0, -36.6, -42.5, -39.9, -38.8], "400 °C": [-35.8, -29.9, -34.1, -32.3, -31.5]}}, "by_cell": {"cell 1": {"search": "The potential tried 72 windows and relaxed 75 hops among 47 sites, in 36,027 force calls. The path repeats after 10.5 Å. DFT was run at 3 of its 11 tops, and at 3 of rival paths.", "highest_top": {"energy_above_the_free_gas_eV": {"r²SCAN+rVV10": 2.87, "rev-vdW-DF2": 3.31, "PBE0-D3(BJ)": 2.9, "r²SCAN": 2.97}, "r²SCAN+rVV10": {"it_is": "a converged saddle", "zero-point_energy_above_the_free_gas's_eV": 0.05, "gas's_wavenumbers_per_cm": [280, 460], "nearest_contacts_Å": "Ne···Al 2.15, Ne···O 2.18, Ne···O 2.24, Ne···O 2.31, Ne···O 2.50, Ne···Al 2.50", "gas's_Bader_charge": -0.08, "from_its_centre_to_the_untouched_film's_nearest_atom_Å": 1.16, "film's_largest_move_Å": "O 1.08", "film's_strain_energy_eV": 1.41, "film's_bonds_changed": {"broken": {"Mg–O": 2}, "made": {"Mg–O": 2}}, "film's_atoms_within_4_Å_of_that_centre": "Al 1.65 1.32 -0.37; O -2.02 -0.24 0.78; O 2.20 -0.43 -0.07; O 0.35 1.64 -1.59; O 0.34 -2.21 1.12; Al 1.40 -2.04 -0.35; Mg -2.20 -0.25 -1.21; Al -1.54 -1.90 1.07; Al -1.92 1.41 1.30; O 1.38 2.26 1.07; O -1.75 -2.16 -0.80; O 0.83 -2.07 -1.95; O -1.11 2.79 0.43; O -1.35 -0.40 -3.02; O -0.89 1.78 2.70; Mg 0.22 0.73 -3.29; Al -0.31 3.17 -1.11; Al 1.38 -1.95 2.60; Mg -0.86 -2.29 -2.74; O 2.95 1.68 -1.44; O -3.16 1.64 -1.13; Al 3.64 -0.53 0.94; O 0.89 -0.66 3.66; Al -0.04 3.33 1.94; O -1.45 -1.98 2.97"}}, "barrier_to_diffusion_eV": {"r²SCAN+rVV10": 2.5, "rev-vdW-DF2": 2.72, "PBE0-D3(BJ)": 2.36, "r²SCAN": 2.45}, "the_step_across_that_top_in_r²SCAN+rVV10": {"gas's_move_Å": 3.8, "film's_largest_move_Å": 0.7, "smallest_ring_found_that_the_gas_passes_through": "Al₅O₅", "top_above_the_minima_on_its_two_sides,_at_the_relaxations'_settings_eV": [0.63, 1.6]}}, "cell 2": {"search": "The potential tried 72 windows and relaxed 26 hops among 29 sites, in 16,333 force calls. The path repeats after 10.4 Å. DFT was run at 3 of its 5 tops, and at 0 of rival paths.", "highest_top": {"energy_above_the_free_gas_eV": {"r²SCAN+rVV10": 2.07, "rev-vdW-DF2": 2.33, "PBE0-D3(BJ)": 2.22, "r²SCAN": 2.21}, "r²SCAN+rVV10": {"it_is": "a converged saddle", "zero-point_energy_above_the_free_gas's_eV": 0.05, "gas's_wavenumbers_per_cm": [310, 420], "nearest_contacts_Å": "Ne···Mg 2.08, Ne···O 2.21, Ne···O 2.28, Ne···O 2.30, Ne···O 2.37, Ne···O 2.41", "gas's_Bader_charge": -0.07, "from_its_centre_to_the_untouched_film's_nearest_atom_Å": 1.8, "film's_largest_move_Å": "Mg 0.32", "film's_strain_energy_eV": 0.57, "film's_bonds_changed": "none", "film's_atoms_within_4_Å_of_that_centre": "Mg -1.44 1.46 0.36; O -2.15 -0.43 0.29; O 0.99 -1.12 -1.72; O 2.03 -0.51 0.95; O -0.34 1.09 2.07; O -0.30 1.62 -1.76; Al 2.32 -0.39 -0.79; Al 1.50 0.90 1.90; Al 0.18 0.09 -2.65; O 2.33 1.34 -1.06; Al -2.02 -1.97 0.99; O -0.47 -2.76 1.35; Mg 1.56 -2.42 1.19; O -1.43 -0.34 -3.12; O 1.61 2.64 1.71; O -2.97 1.58 -1.13; Al 1.34 2.46 -2.27; Mg 0.73 -3.07 -1.83; Al -3.67 0.07 -0.43; Al -1.87 2.07 -2.43; Al -0.85 0.44 3.64; O -1.25 3.56 0.65; O 1.33 1.02 -3.57"}}, "barrier_to_diffusion_eV": {"r²SCAN+rVV10": 2.11, "rev-vdW-DF2": 2.21, "PBE0-D3(BJ)": 2.11, "r²SCAN": 2.11}, "the_step_across_that_top_in_r²SCAN+rVV10": {"gas's_move_Å": 3.9, "film's_largest_move_Å": 0.9, "smallest_ring_found_that_the_gas_passes_through": "Al₄MgO₅", "larger_ring_found_around_the_gas_at_the_top": "Al₅MgO₆", "top_above_the_minima_on_its_two_sides,_at_the_relaxations'_settings_eV": [1.09, 0.4]}}, "cell 3": {"search": "The potential tried 71 windows and relaxed 72 hops among 37 sites, in 28,575 force calls. The path repeats after 10.3 Å. DFT was run at 2 of its 7 tops, and at 0 of rival paths.", "highest_top": {"energy_above_the_free_gas_eV": {"r²SCAN+rVV10": 2.63, "rev-vdW-DF2": 2.92, "PBE0-D3(BJ)": 2.7, "r²SCAN": 2.75}, "r²SCAN+rVV10": {"it_is": "a converged saddle", "zero-point_energy_above_the_free_gas's_eV": 0.04, "gas's_wavenumbers_per_cm": [280, 440], "nearest_contacts_Å": "Ne···O 2.18, Ne···Mg 2.19, Ne···Al 2.22, Ne···O 2.26, Ne···O 2.42, Ne···O 2.45", "gas's_Bader_charge": -0.08, "from_its_centre_to_the_untouched_film's_nearest_atom_Å": 1.38, "film's_largest_move_Å": "O 0.83", "film's_strain_energy_eV": 1.29, "film's_bonds_changed": {"broken": {"Mg–O": 3}, "made": {"Mg–O": 1}}, "film's_atoms_within_4_Å_of_that_centre": "O 0.73 0.61 1.96; Mg 1.18 1.71 -0.71; Al -0.78 -0.75 -1.94; O -0.09 0.88 -2.08; O -2.02 -1.13 -0.71; O -0.10 -2.13 1.21; Al 0.04 -0.89 2.43; O 0.54 -1.99 -1.60; Mg 1.56 -2.38 0.25; Al -0.08 2.13 1.95; Al -1.57 -2.54 0.37; O 0.63 2.93 0.62; O -1.86 1.82 1.92; O -1.67 -0.78 2.87; O 3.19 1.36 -0.28; O 3.24 -1.24 0.37; O 2.53 -0.18 -2.41; Al -2.91 0.36 2.35; Al 3.65 -0.15 -0.96; Al 1.98 -1.86 -2.68; Al -1.33 1.53 -3.27; Al -3.77 -0.79 -0.40; O -1.59 -0.59 -3.49; O -2.81 1.69 -2.26"}}, "barrier_to_diffusion_eV": {"r²SCAN+rVV10": 2.16, "rev-vdW-DF2": 2.26, "PBE0-D3(BJ)": 2.05, "r²SCAN": 2.13}, "the_step_across_that_top_in_r²SCAN+rVV10": {"gas's_move_Å": 3.8, "film's_largest_move_Å": 0.8, "smallest_ring_found_that_the_gas_passes_through": "Al₄MgO₅", "top_above_the_minima_on_its_two_sides,_at_the_relaxations'_settings_eV": [0.68, 2.17]}}, "cell 4": {"search": "The potential tried 73 windows and relaxed 70 hops among 47 sites, in 30,471 force calls. The path repeats after 10.2 Å. DFT was run at 1 of its 6 tops, and at 5 of rival paths.", "highest_top": {"energy_above_the_free_gas_eV": {"r²SCAN+rVV10": 2.38, "rev-vdW-DF2": 2.51, "PBE0-D3(BJ)": 2.55, "r²SCAN": 2.53}, "r²SCAN+rVV10": {"it_is": "a converged saddle", "zero-point_energy_above_the_free_gas's_eV": 0.05, "gas's_wavenumbers_per_cm": [320, 450], "nearest_contacts_Å": "Ne···Mg 1.93, Ne···O 2.27, Ne···O 2.28, Ne···O 2.29, Ne···Al 2.33, Ne···O 2.58", "gas's_Bader_charge": -0.07, "from_its_centre_to_the_untouched_film's_nearest_atom_Å": 1.2, "film's_largest_move_Å": "O 1.35", "film's_strain_energy_eV": 1.0, "part_of_that_which_stays_once_the_film_is_relaxed_without_the_gas_eV": 0.26, "film's_bonds_changed": {"broken": {"Mg–O": 1}, "made": {"Al–O": 1}}, "film's_atoms_within_4_Å_of_that_centre": "Mg -1.89 0.27 -0.23; O 0.81 -0.57 2.04; O -1.01 0.33 -2.01; O 2.13 0.37 -0.76; Al 2.11 -0.55 0.83; O -1.60 -0.01 2.02; Mg 1.02 0.56 -2.51; Al -0.70 -1.66 2.20; O -2.25 2.11 -0.12; Al -0.18 0.76 3.07; Al -1.31 -1.15 -2.86; O -3.13 -1.08 -0.85; O -0.14 2.44 2.50; O 2.65 -2.23 0.47; Al -1.52 3.06 1.27; O -1.00 -2.79 -2.18; O 3.37 0.53 1.41; O -2.15 -2.60 1.56; Al 3.44 1.52 -0.27; O 0.31 -3.25 1.94"}}, "barrier_to_diffusion_eV": {"r²SCAN+rVV10": 2.12, "rev-vdW-DF2": 2.06, "PBE0-D3(BJ)": 2.12, "r²SCAN": 2.13}, "the_step_across_that_top_in_r²SCAN+rVV10": {"gas's_move_Å": 3.9, "film's_largest_move_Å": 1.1, "smallest_ring_found_that_the_gas_passes_through": "Al₂Mg₂O₄", "top_above_the_minima_on_its_two_sides,_at_the_relaxations'_settings_eV": [1.72, 2.12]}}, "cell 5": {"search": "The potential tried 73 windows and relaxed 36 hops among 36 sites, in 19,324 force calls. The path repeats after 10.5 Å. DFT was run at 1 of its 3 tops, and at 4 of rival paths.", "highest_top": {"energy_above_the_free_gas_eV": {"r²SCAN+rVV10": 2.28, "rev-vdW-DF2": 2.41, "PBE0-D3(BJ)": 2.43, "r²SCAN": 2.43}, "r²SCAN+rVV10": {"it_is": "a converged saddle", "zero-point_energy_above_the_free_gas's_eV": 0.05, "gas's_wavenumbers_per_cm": [350, 450], "nearest_contacts_Å": "Ne···Al 2.13, Ne···O 2.18, Ne···O 2.24, Ne···O 2.28, Ne···O 2.29, Ne···Al 2.71", "gas's_Bader_charge": -0.08, "from_its_centre_to_the_untouched_film's_nearest_atom_Å": 1.86, "film's_largest_move_Å": "O 0.39", "film's_strain_energy_eV": 0.66, "film's_bonds_changed": "none", "film's_atoms_within_4_Å_of_that_centre": "Al 1.69 -0.13 1.28; O -0.51 1.15 -1.78; O 0.23 -1.03 1.98; O 2.17 0.68 -0.21; O -2.26 -0.38 0.00; Al -2.24 1.13 -1.03; O 1.71 -2.13 0.01; Mg -1.88 -0.61 1.91; Al -0.26 -0.27 -2.77; Al 0.46 -2.54 1.13; Al -2.13 -1.93 -0.77; O 1.39 1.33 2.32; Mg 1.61 1.93 -1.67; O -1.04 -3.01 0.23; O -1.49 -1.54 -2.44; O 1.26 -1.07 -3.14; O -2.73 2.45 -0.02; Mg 2.23 -2.25 -1.92; O 3.18 -0.83 1.93; Al 3.77 0.31 -0.76; Al 0.33 1.03 3.71; O -1.27 0.29 3.69; O -1.55 2.64 2.52"}}, "barrier_to_diffusion_eV": {"r²SCAN+rVV10": 2.26, "rev-vdW-DF2": 2.22, "PBE0-D3(BJ)": 2.26, "r²SCAN": 2.28}, "the_step_across_that_top_in_r²SCAN+rVV10": {"gas's_move_Å": 3.9, "film's_largest_move_Å": 0.2, "smallest_ring_found_that_the_gas_passes_through": "Al₂Mg₂O₄", "top_above_the_minima_on_its_two_sides,_at_the_relaxations'_settings_eV": [2.25, 0.86]}}}, "run_times": ["r²SCAN+rVV10 relaxation and vibrations of the free gas, in VASP (1 atoms): 50 s on 16 vCPUs (AMD EPYC).", "single points in r²SCAN+rVV10, then rev-vdW-DF2, then r²SCAN, then PBE0-D3(BJ), in VASP, 16 runs (1 to 106 atoms): 209 to 1,482 s each on 16 vCPUs (AMD EPYC, Intel Xeon).", "r²SCAN+rVV10 relaxation of the film alone, in VASP, 10 runs (105 atoms): 123 to 341 s each on 16 vCPUs (AMD EPYC, Intel Xeon).", "the search for sites and paths with the learned potential PET-MAD-S 1.6, 5 runs (106 atoms): 2,249 to 4,493 s each on 16 vCPUs (Intel Xeon).", "r²SCAN+rVV10 relaxation of the gas at a site, in VASP, 12 runs (106 atoms): 137 to 280 s each on 16 vCPUs (AMD EPYC, Intel Xeon).", "r²SCAN+rVV10 search for the saddle at a top, in VASP, 22 runs (106 atoms): 267 to 820 s each on 16 vCPUs (AMD EPYC, Intel Xeon).", "r²SCAN+rVV10 relaxations from both sides of the highest top, in VASP, 5 runs (106 atoms): 935 to 1,218 s each on 16 vCPUs (AMD EPYC, Intel Xeon).", "single points in r²SCAN+rVV10, in VASP, 10 runs (105 atoms): 146 to 286 s each on 16 vCPUs (AMD EPYC, Intel Xeon).", "r²SCAN+rVV10 vibrations of the gas in the held film, in VASP, 10 runs (106 atoms): 270 to 547 s each on 16 vCPUs (AMD EPYC, Intel Xeon)."]}